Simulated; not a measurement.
{"formula": "Sc2Ru2Si2C", "space_group": "C2/m", "property": "plasma frequency and Fermi velocity", "method": {"name": "r²SCAN", "program": "The DFT code and BoltzTraP2 26.3.1", "known_error": "In our tests on 28 metals, its plasma frequencies missed the measured ones by 13% in the median and were mostly too high, most of all in the magnets Fe and FeSn, at 1.7 and 2.6 times the measured."}, "notes": ["BoltzTraP2 interpolated the bands from 580 irreducible k-points. The sums over the Fermi surface are at 300 K, without spin–orbit coupling. The plasma frequency is Drude's, unscreened. All electrons are taken to have one mean free path λ, which isn't calculated. Correlations that make electrons heavier are left out."], "structure": {"cell": {"a": 10.557, "b": 3.902, "c": 6.544, "beta": 127.9}, "sites": [["Sc", "4i", 0.4371, 0, 0.167], ["Ru", "4i", 0.2079, 0, 0.3073], ["Si", "4i", 0.1462, 0, 0.6077], ["C", "2a", 0, 0, 0]], "relaxed_in": "r²SCAN", "starting_structure": "a calculated one from the Alexandria database"}, "values": {"plasma_frequency_eV": 3.05, "rms_fermi_velocity_1e5_m_per_s": 3.3, "resistivity_times_mean_free_path_1e-16_ohm_m2": 20.0, "lowest_plasma_frequency_eV": 2.69, "highest_plasma_frequency_eV": 3.47, "resistivity_times_mean_free_path_along_best_axis_1e-16_ohm_m2": 16.3, "resistivity_times_mean_free_path_along_worst_axis_1e-16_ohm_m2": 23.6}, "ground_state": {"method": "r²SCAN", "program": "dft", "energy_above_hull_meV_per_atom": 71, "magnetic_order": "none"}, "notes_on_the_results": {"notes": ["The plasma frequency is 3.47 eV along b, 2.94 at 11° from the normal to the bc plane and 2.69 at 11° from c, with a root mean square of 3.05. On their own k-mesh, these sums have 0.50 states per eV and atom at the Fermi level.", "The resistivity times λ is 16.3 × 10⁻¹⁶ Ω m² along b, 21.7 at 10° from c and 23.6 at 10° from the normal to the bc plane, with a harmonic mean of 20.0."]}, "run_times": {"this_property": ["r²SCAN single point with band energies, 3 runs (7 atoms, 400 k-points): from 6 s (bands at 186 k-points) to 8 s (bands at 320 k-points) on 16 vCPUs (AMD EPYC), summing to 21 s.", "BoltzTraP2, band interpolation and Boltzmann transport, 2 runs (7 atoms, 4 bands): 3 s (186 irreducible k-points) and 4 s (580 irreducible k-points) on 4 vCPUs (Intel Xeon).", "Together these used 6.1 vCPU-minutes."]}}